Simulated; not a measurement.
{"material": "amorphous Ga₀.₉Nb₀.₁O₁.₆ on GaN", "family": "amorphous insulators on GaN and silicon carbide", "design": {"channel": "GaN", "host": "Ga", "guest": "Nb", "share": 0.1, "nitrogen": 0}, "what": "one periodic stack of partly crystallised Ga₀.₉Nb₀.₁O₁.₆ and GaN(0001), with two interfaces", "formula": "Ga163Nb5H18N120O86", "method": "Quenched from the melt with the learned potential PET-MAD, and partly relaxed in r²SCAN with the channel's inner planes held. The barriers use this stack's line-up, HSE06 edges for the channel, and dielectric-dependent PBE0 edges for the vibrating glass. The channel is two mirrored halves, whose backs are capped with hydrogen and face each other across a gap.", "check_against_measurements": {"summary": "Barriers for holes were compared with 18 photoemission values from three groups, mostly of simple oxides on GaN. A change of insulator within one group's values was 0.63 eV off, against 1.03 eV for predicting no change, but among the metal oxides alone it was hardly better than predicting no change. Barriers for electrons failed the same check (1.6 eV off, no better than no change), and oxynitrides, the interface's own dipole and the other properties are unchecked.", "properties": {"barrier for holes": {"bar": "missed, with an error in a change of 0.63 eV, where 0.5 was allowed and predicting no change gives 1.03", "least_change_taken_as_resolved": "0.65 eV"}}, "failed": {"barrier for electrons": "an error in a change of 1.63 eV, against a bar of 0.50 and 1.60 for predicting no change"}}, "known_limit": "Against 12 measured cases on GaN and SiC, ten of this method's conduction edges were within about 0.8 eV, as often high as low. MgO's was about 3 eV too low, and that of an oxide of Al and Ti 1.5 eV too high. So a change in the barrier for electrons between insulators was no better than predicting none.", "caveats": ["By our own rule, a cell is partly crystallised if its cations' strongest Bragg peak is over half a perfect crystal's. Glassy ones have 0.15 to 0.4 of it, and some lie between.", "The hybrid's gaps of these glasses can miss those of real films by about 2 eV either way. Silica's is 9.9 eV against a measured 8.9 (Afanas'ev and Stesmans, 2000), and MgO's barriers on GaN are 2.3 eV for holes and 0.1 for electrons, against a measured 1.2 and 2.8 (Supardan and colleagues, 2019)."], "against_photoemission": "This very pair wasn't compared. In the check's Ga₂O₃ on GaN, the insulator's conduction edge over the channel's valence edge is 0.38 eV below one group's measured value, and the barrier for holes is within 0.1 eV of one group's measured value. This design may miss by another amount.", "quench_ps": 14.1, "partly_crystallised": true, "strongest_bragg_peak_of_the_cations": 0.539, "barriers_ev": {"electrons": 0.503, "holes": 1.477}, "r2scan_gap_at_one_k_point_ev": 2.37, "largest_force_left_ev_angstrom": 0.079, "structure_from_learned_potential": {"lattice_angstrom": [[9.567, 5.524, 0.0], [-9.567, 5.524, 0.0], [0.0, 0.0, 45.679]], "sites_fractional": [["Ga", 0.0004, 0.4964, 0.6106], ["Ga", 0.1649, 0.8237, 0.6151], ["Ga", 0.0018, 0.9955, 0.6141], ["Ga", 0.1681, 0.3364, 0.6141], ["Ga", 0.3316, 0.6652, 0.6149], ["Ga", 0.3345, 0.1621, 0.6151], ["Ga", 0.4986, 0.4955, 0.6138], ["Ga", 0.6699, 0.8325, 0.6129], ["Ga", 0.5027, 0.0032, 0.6139], ["Ga", 0.6686, 0.331, 0.6134], ["Ga", 0.834, 0.6637, 0.6124], ["Ga", 0.8443, 0.1638, 0.615], ["N", 0.1688, 0.6639, 0.5988], ["N", 0.3315, 0.9936, 0.6006], ["N", 0.1684, 0.1663, 0.6016], ["N", 0.3365, 0.5017, 0.6002], ["N", 0.5015, 0.8337, 0.601], ["N", 0.5, 0.3294, 0.5999], ["N", 0.6649, 0.6631, 0.6001], ["N", 0.8362, 0.9952, 0.5992], ["N", 0.6745, 0.1662, 0.6012], ["N", 0.8321, 0.4965, 0.599], ["N", 0.0023, 0.8297, 0.5997], ["N", 0.0017, 0.33, 0.5987], ["Ga", 0.1677, 0.6673, 0.5569], ["Ga", 0.3327, 0.9987, 0.5578], ["Ga", 0.167, 0.1667, 0.5581], ["Ga", 0.3338, 0.5007, 0.5575], ["Ga", 0.4998, 0.8332, 0.5578], ["Ga", 0.4997, 0.3327, 0.5574], ["Ga", 0.6661, 0.6662, 0.5573], ["Ga", 0.8339, 0.9996, 0.5571], ["Ga", 0.6683, 0.1666, 0.5578], ["Ga", 0.8328, 0.4995, 0.5567], ["Ga", 0.0008, 0.8331, 0.5573], ["Ga", 0.0001, 0.3322, 0.5568], ["N", 0.0, 0.5, 0.5434], ["N", 0.1667, 0.8333, 0.5434], ["N", 0.0, 0.0, 0.5434], ["N", 0.1667, 0.3333, 0.5434], ["N", 0.3333, 0.6667, 0.5434], ["N", 0.3333, 0.1667, 0.5434], ["N", 0.5, 0.5, 0.5434], ["N", 0.6667, 0.8333, 0.5434], ["N", 0.5, 0.0, 0.5434], ["N", 0.6667, 0.3333, 0.5434], ["N", 0.8333, 0.6667, 0.5434], ["N", 0.8333, 0.1667, 0.5434], ["Ga", 0.0, 0.5, 0.5005], ["Ga", 0.1667, 0.8333, 0.5005], ["Ga", 0.0, 0.0, 0.5005], ["Ga", 0.1667, 0.3333, 0.5005], ["Ga", 0.3333, 0.6667, 0.5005], ["Ga", 0.3333, 0.1667, 0.5005], ["Ga", 0.5, 0.5, 0.5005], ["Ga", 0.6667, 0.8333, 0.5005], ["Ga", 0.5, 0.0, 0.5005], ["Ga", 0.6667, 0.3333, 0.5005], ["Ga", 0.8333, 0.6667, 0.5005], ["Ga", 0.8333, 0.1667, 0.5005], ["N", 0.1667, 0.6667, 0.4865], ["N", 0.3333, 1.0, 0.4865], ["N", 0.1667, 0.1667, 0.4865], ["N", 0.3333, 0.5, 0.4865], ["N", 0.5, 0.8333, 0.4865], ["N", 0.5, 0.3333, 0.4865], ["N", 0.6667, 0.6667, 0.4865], ["N", 0.8333, 1.0, 0.4865], ["N", 0.6667, 0.1667, 0.4865], ["N", 0.8333, 0.5, 0.4865], ["N", 0.0, 0.8333, 0.4865], ["N", 1.0, 0.3333, 0.4865], ["Ga", 0.1667, 0.6667, 0.4437], ["Ga", 0.3333, 1.0, 0.4437], ["Ga", 0.1667, 0.1667, 0.4437], ["Ga", 0.3333, 0.5, 0.4437], ["Ga", 0.5, 0.8333, 0.4437], ["Ga", 0.5, 0.3333, 0.4437], ["Ga", 0.6667, 0.6667, 0.4437], ["Ga", 0.8333, 1.0, 0.4437], ["Ga", 0.6667, 0.1667, 0.4437], ["Ga", 0.8333, 0.5, 0.4437], ["Ga", 0.0, 0.8333, 0.4437], ["Ga", 1.0, 0.3333, 0.4437], ["N", 0.0, 0.5, 0.4297], ["N", 0.1667, 0.8333, 0.4297], ["N", 0.0, 0.0, 0.4297], ["N", 0.1667, 0.3333, 0.4297], ["N", 0.3333, 0.6667, 0.4297], ["N", 0.3333, 0.1667, 0.4297], ["N", 0.5, 0.5, 0.4297], ["N", 0.6667, 0.8333, 0.4297], ["N", 0.5, 0.0, 0.4297], ["N", 0.6667, 0.3333, 0.4297], ["N", 0.8333, 0.6667, 0.4297], ["N", 0.8333, 0.1667, 0.4297], ["Ga", 0.0, 0.5, 0.3868], ["Ga", 0.1667, 0.8333, 0.3868], ["Ga", 0.0, 0.0, 0.3868], ["Ga", 0.1667, 0.3333, 0.3868], ["Ga", 0.3333, 0.6667, 0.3868], ["Ga", 0.3333, 0.1667, 0.3868], ["Ga", 0.5, 0.5, 0.3868], ["Ga", 0.6667, 0.8333, 0.3868], ["Ga", 0.5, 0.0, 0.3868], ["Ga", 0.6667, 0.3333, 0.3868], ["Ga", 0.8333, 0.6667, 0.3868], ["Ga", 0.8333, 0.1667, 0.3868], ["N", 0.1667, 0.6667, 0.3728], ["N", 0.3333, 1.0, 0.3728], ["N", 0.1667, 0.1667, 0.3728], ["N", 0.3333, 0.5, 0.3728], ["N", 0.5, 0.8333, 0.3728], ["N", 0.5, 0.3333, 0.3728], ["N", 0.6667, 0.6667, 0.3728], ["N", 0.8333, 1.0, 0.3728], ["N", 0.6667, 0.1667, 0.3728], ["N", 0.8333, 0.5, 0.3728], ["N", 0.0, 0.8333, 0.3728], ["N", 1.0, 0.3333, 0.3728], ["H", 0.3333, 1.0, 0.3505], ["H", 0.1667, 0.1667, 0.3505], ["H", 0.3333, 0.5, 0.3505], ["H", 0.5, 0.8333, 0.3505], ["H", 0.6667, 0.6667, 0.3505], ["H", 0.6667, 0.1667, 0.3505], ["H", 0.8333, 0.5, 0.3505], ["H", 0.0, 0.8333, 0.3505], ["H", 1.0, 0.3333, 0.3505], ["Ga", 0.9991, 0.4982, 0.0006], ["Ga", 0.1595, 0.8312, 0.9978], ["Ga", 0.9986, 0.0009, 0.9979], ["Ga", 0.1647, 0.3326, 0.0007], ["Ga", 0.3296, 0.6639, 0.0023], ["Ga", 0.3273, 0.1652, 0.9991], ["Ga", 0.4983, 0.5008, 0.0014], ["Ga", 0.6641, 0.8309, 0.9997], ["Ga", 0.4987, 0.9969, 0.0009], ["Ga", 0.6566, 0.3271, 0.0008], ["Ga", 0.8289, 0.6597, 0.9997], ["Ga", 0.831, 0.1661, 0.0013], ["N", 0.1628, 0.6678, 0.0141], ["N", 0.3286, 0.9972, 0.0124], ["N", 0.1618, 0.1646, 0.0142], ["N", 0.3309, 0.4978, 0.015], ["N", 0.498, 0.8302, 0.015], ["N", 0.4937, 0.3316, 0.0147], ["N", 0.6665, 0.6658, 0.0144], ["N", 0.8315, 0.9982, 0.0132], ["N", 0.6635, 0.1651, 0.015], ["N", 0.8287, 0.4934, 0.0137], ["N", 0.9942, 0.8312, 0.0129], ["N", 0.9988, 0.3329, 0.0148], ["Ga", 0.166, 0.6674, 0.0568], ["Ga", 0.3323, 0.9995, 0.0559], ["Ga", 0.166, 0.1661, 0.0565], ["Ga", 0.333, 0.4994, 0.0573], ["Ga", 0.5004, 0.8332, 0.0571], ["Ga", 0.499, 0.3328, 0.057], ["Ga", 0.667, 0.6669, 0.0568], ["Ga", 0.8336, 0.9995, 0.0563], ["Ga", 0.6664, 0.1667, 0.0572], ["Ga", 0.8327, 0.4991, 0.0566], ["Ga", 0.9995, 0.8335, 0.0559], ["Ga", 0.0002, 0.3335, 0.0571], ["N", 0.0, 0.5, 0.0709], ["N", 0.1667, 0.8333, 0.0709], ["N", 0.0, 0.0, 0.0709], ["N", 0.1667, 0.3333, 0.0709], ["N", 0.3333, 0.6667, 0.0709], ["N", 0.3333, 0.1667, 0.0709], ["N", 0.5, 0.5, 0.0709], ["N", 0.6667, 0.8333, 0.0709], ["N", 0.5, 0.0, 0.0709], ["N", 0.6667, 0.3333, 0.0709], ["N", 0.8333, 0.6667, 0.0709], ["N", 0.8333, 0.1667, 0.0709], ["Ga", 0.0, 0.5, 0.1137], ["Ga", 0.1667, 0.8333, 0.1137], ["Ga", 0.0, 0.0, 0.1137], ["Ga", 0.1667, 0.3333, 0.1137], ["Ga", 0.3333, 0.6667, 0.1137], ["Ga", 0.3333, 0.1667, 0.1137], ["Ga", 0.5, 0.5, 0.1137], ["Ga", 0.6667, 0.8333, 0.1137], ["Ga", 0.5, 0.0, 0.1137], ["Ga", 0.6667, 0.3333, 0.1137], ["Ga", 0.8333, 0.6667, 0.1137], ["Ga", 0.8333, 0.1667, 0.1137], ["N", 0.1667, 0.6667, 0.1277], ["N", 0.3333, 1.0, 0.1277], ["N", 0.1667, 0.1667, 0.1277], ["N", 0.3333, 0.5, 0.1277], ["N", 0.5, 0.8333, 0.1277], ["N", 0.5, 0.3333, 0.1277], ["N", 0.6667, 0.6667, 0.1277], ["N", 0.8333, 1.0, 0.1277], ["N", 0.6667, 0.1667, 0.1277], ["N", 0.8333, 0.5, 0.1277], ["N", 0.0, 0.8333, 0.1277], ["N", 1.0, 0.3333, 0.1277], ["Ga", 0.1667, 0.6667, 0.1706], ["Ga", 0.3333, 1.0, 0.1706], ["Ga", 0.1667, 0.1667, 0.1706], ["Ga", 0.3333, 0.5, 0.1706], ["Ga", 0.5, 0.8333, 0.1706], ["Ga", 0.5, 0.3333, 0.1706], ["Ga", 0.6667, 0.6667, 0.1706], ["Ga", 0.8333, 1.0, 0.1706], ["Ga", 0.6667, 0.1667, 0.1706], ["Ga", 0.8333, 0.5, 0.1706], ["Ga", 0.0, 0.8333, 0.1706], ["Ga", 1.0, 0.3333, 0.1706], ["N", 0.0, 0.5, 0.1846], ["N", 0.1667, 0.8333, 0.1846], ["N", 0.0, 0.0, 0.1846], ["N", 0.1667, 0.3333, 0.1846], ["N", 0.3333, 0.6667, 0.1846], ["N", 0.3333, 0.1667, 0.1846], ["N", 0.5, 0.5, 0.1846], ["N", 0.6667, 0.8333, 0.1846], ["N", 0.5, 0.0, 0.1846], ["N", 0.6667, 0.3333, 0.1846], ["N", 0.8333, 0.6667, 0.1846], ["N", 0.8333, 0.1667, 0.1846], ["Ga", 0.0, 0.5, 0.2274], ["Ga", 0.1667, 0.8333, 0.2274], ["Ga", 0.0, 0.0, 0.2274], ["Ga", 0.1667, 0.3333, 0.2274], ["Ga", 0.3333, 0.6667, 0.2274], ["Ga", 0.3333, 0.1667, 0.2274], ["Ga", 0.5, 0.5, 0.2274], ["Ga", 0.6667, 0.8333, 0.2274], ["Ga", 0.5, 0.0, 0.2274], ["Ga", 0.6667, 0.3333, 0.2274], ["Ga", 0.8333, 0.6667, 0.2274], ["Ga", 0.8333, 0.1667, 0.2274], ["N", 0.1667, 0.6667, 0.2414], ["N", 0.3333, 1.0, 0.2414], ["N", 0.1667, 0.1667, 0.2414], ["N", 0.3333, 0.5, 0.2414], ["N", 0.5, 0.8333, 0.2414], ["N", 0.5, 0.3333, 0.2414], ["N", 0.6667, 0.6667, 0.2414], ["N", 0.8333, 1.0, 0.2414], ["N", 0.6667, 0.1667, 0.2414], ["N", 0.8333, 0.5, 0.2414], ["N", 0.0, 0.8333, 0.2414], ["N", 1.0, 0.3333, 0.2414], ["H", 0.3333, 1.0, 0.2638], ["H", 0.1667, 0.1667, 0.2638], ["H", 0.3333, 0.5, 0.2638], ["H", 0.5, 0.8333, 0.2638], ["H", 0.6667, 0.6667, 0.2638], ["H", 0.6667, 0.1667, 0.2638], ["H", 0.8333, 0.5, 0.2638], ["H", 0.0, 0.8333, 0.2638], ["H", 1.0, 0.3333, 0.2638], ["O", 0.4319, 0.2106, 0.8092], ["O", 0.5311, 0.8553, 0.7061], ["O", 0.2389, 0.0444, 0.761], ["O", 0.8815, 0.7636, 0.8084], ["O", 0.8341, 0.1898, 0.9615], ["O", 0.691, 0.181, 0.7072], ["Ga", 0.8427, 0.9558, 0.6743], ["O", 0.0085, 0.5048, 0.9594], ["O", 0.0054, 0.6457, 0.9115], ["O", 0.8189, 0.6521, 0.6526], ["Ga", 0.8335, 0.764, 0.8737], ["O", 0.9732, 0.4355, 0.8695], ["O", 0.4271, 0.1641, 0.7066], ["O", 0.4989, 0.4816, 0.6553], ["Ga", 0.3173, 0.8464, 0.8357], ["Ga", 0.3365, 0.4232, 0.6789], ["Ga", 0.3872, 0.6904, 0.724], ["O", 0.831, 0.7799, 0.9144], ["Ga", 0.014, 0.8666, 0.9338], ["O", 0.8566, 0.8131, 0.7], ["O", 0.61, 0.2927, 0.9608], ["O", 0.5336, 0.9942, 0.9619], ["Ga", 0.1229, 0.3983, 0.8814], ["O", 0.0104, 0.4946, 0.65], ["O", 0.2112, 0.7104, 0.863], ["Ga", 0.3214, 0.587, 0.7928], ["O", 0.8624, 0.9383, 0.8588], ["Ga", 0.8563, 0.5186, 0.9356], ["O", 0.0449, 0.2493, 0.9103], ["O", 0.6241, 0.0482, 0.9113], ["O", 0.2115, 0.8941, 0.8103], ["O", 0.9524, 0.0889, 0.8052], ["Ga", 0.4893, 0.8219, 0.9424], ["O", 0.4688, 0.3532, 0.755], ["O", 0.9701, 0.6348, 0.6981], ["O", 0.3323, 0.3465, 0.9182], ["O", 0.6397, 0.7059, 0.8607], ["Nb", 0.6782, 0.4531, 0.7473], ["O", 0.1586, 0.3449, 0.9602], ["O", 0.9814, 0.6013, 0.8205], ["O", 0.6452, 0.8075, 0.9596], ["Ga", 0.3289, 0.5026, 0.9368], ["Ga", 0.8756, 0.3165, 0.7272], ["O", 0.7466, 0.6383, 0.7546], ["O", 0.0236, 0.3995, 0.7007], ["Ga", 0.4746, 0.3332, 0.9412], ["O", 0.1379, 0.017, 0.9087], ["O", 0.3814, 0.5417, 0.7081], ["Ga", 0.5044, 0.8445, 0.6669], ["O", 0.2029, 0.2406, 0.6938], ["Ga", 0.4203, 0.3634, 0.7936], ["O", 0.4871, 0.6685, 0.9171], ["O", 0.4361, 0.708, 0.7626], ["O", 0.5185, 0.2095, 0.9009], ["O", 0.9931, 0.9568, 0.6541], ["Ga", 0.2165, 0.8736, 0.7352], ["Ga", 0.5353, 0.8752, 0.7865], ["O", 0.7308, 0.0923, 0.8572], ["O", 0.6615, 0.3365, 0.6545], ["O", 0.8055, 0.6288, 0.9594], ["O", 0.6644, 0.4374, 0.7984], ["Ga", 0.0133, 0.0963, 0.8438], ["Ga", 0.0713, 0.2684, 0.7858], ["Ga", 0.5768, 0.0174, 0.7274], ["Ga", 0.0175, 0.6251, 0.8673], ["Ga", 0.4706, 0.554, 0.85], ["Ga", 0.0384, 0.2558, 0.6804], ["O", 0.336, 0.696, 0.6552], ["O", 0.2241, 0.2434, 0.7928], ["Ga", 0.9876, 0.7998, 0.6749], ["O", 0.6708, 0.8525, 0.6541], ["O", 0.326, 0.661, 0.962], ["O", 0.4798, 0.3955, 0.8593], ["O", 0.1862, 0.3822, 0.6534], ["O", 0.3421, 0.8098, 0.9174], ["Ga", 0.0452, 0.7549, 0.7964], ["O", 0.0426, 0.271, 0.849], ["O", 0.673, 0.9883, 0.7567], ["O", 0.642, 0.4843, 0.9158], ["O", 0.4989, 0.505, 0.9604], ["O", 0.9036, 0.146, 0.6518], ["Ga", 0.4164, 0.1577, 0.7475], ["Ga", 0.839, 0.8974, 0.7969], ["Ga", 0.8733, 0.2774, 0.8465], ["O", 0.8399, 0.4401, 0.7453], ["O", 0.3578, 0.9954, 0.8631], ["O", 0.4086, 0.9672, 0.7447], ["Ga", 0.1667, 0.6776, 0.9355], ["O", 0.3784, 0.7554, 0.8118], ["Ga", 0.659, 0.6666, 0.9367], ["O", 0.6683, 0.8615, 0.81], ["O", 0.644, 0.2586, 0.8527], ["O", 0.0218, 0.0131, 0.9575], ["O", 0.357, 0.1477, 0.6541], ["Ga", 0.241, 0.0795, 0.8026], ["O", 0.5323, 0.027, 0.8078], ["O", 0.9446, 0.2313, 0.7538], ["O", 0.3115, 0.5334, 0.8663], ["O", 0.1468, 0.4554, 0.7866], ["O", 0.6482, 0.4552, 0.7075], ["O", 0.0454, 0.7657, 0.7556], ["Ga", 0.8534, 0.0481, 0.7425], ["Nb", 0.0999, 0.6057, 0.6818], ["Ga", 0.5522, 0.1781, 0.6772], ["O", 0.5235, 0.0168, 0.6554], ["Ga", 0.164, 0.1831, 0.9332], ["O", 0.6039, 0.2246, 0.7622], ["Ga", 0.3491, 0.6986, 0.887], ["O", 0.4399, 0.5253, 0.8096], ["O", 0.1244, 0.8064, 0.9573], ["Ga", 0.2522, 0.1059, 0.6879], ["Nb", 0.621, 0.2198, 0.8033], ["O", 0.317, 0.186, 0.9595], ["O", 0.1445, 0.9292, 0.7034], ["O", 0.8971, 0.925, 0.7584], ["O", 0.0179, 0.7998, 0.866], ["Ga", 0.675, 0.8927, 0.8508], ["Ga", 0.6698, 0.5017, 0.6696], ["Nb", 0.5585, 0.0715, 0.8766], ["Ga", 0.1805, 0.9731, 0.8727], ["O", 0.1902, 0.5292, 0.9145], ["Ga", 0.8012, 0.5714, 0.8203], ["O", 0.7814, 0.5573, 0.8618], ["O", 0.5012, 0.8671, 0.8655], ["Nb", 0.611, 0.382, 0.8796], ["O", 0.1268, 0.7768, 0.6546], ["O", 0.8143, 0.3428, 0.9218], ["O", 0.8978, 0.0864, 0.7039], ["O", 0.234, 0.7144, 0.7154], ["Ga", 0.9832, 0.3299, 0.9391], ["O", 0.8102, 0.2819, 0.8095], ["Ga", 0.901, 0.784, 0.7369], ["Ga", 0.6716, 0.1744, 0.943], ["O", 0.1677, 0.0777, 0.8422]]}, "structure_after_r2scan": {"lattice_angstrom": [[9.567, 5.524, 0.0], [-9.567, 5.524, 0.0], [0.0, 0.0, 45.679]], "sites_fractional": [["Ga", 0.0004, 0.4985, 0.6109], ["Ga", 0.1646, 0.8256, 0.6153], ["Ga", 0.0015, 0.9971, 0.6141], ["Ga", 0.1679, 0.3384, 0.6141], ["Ga", 0.3316, 0.6677, 0.6149], ["Ga", 0.3341, 0.164, 0.6151], ["Ga", 0.4981, 0.4973, 0.6141], ["Ga", 0.6699, 0.8345, 0.6132], ["Ga", 0.5025, 0.0057, 0.6142], ["Ga", 0.6687, 0.3337, 0.6137], ["Ga", 0.8342, 0.666, 0.6127], ["Ga", 0.8441, 0.1658, 0.6151], ["N", 0.1687, 0.6658, 0.5989], ["N", 0.3316, 0.9956, 0.6008], ["N", 0.1682, 0.1682, 0.6017], ["N", 0.3367, 0.5039, 0.6003], ["N", 0.5018, 0.8362, 0.6011], ["N", 0.5, 0.3315, 0.6001], ["N", 0.6647, 0.665, 0.6003], ["N", 0.8361, 0.9972, 0.5994], ["N", 0.6743, 0.1686, 0.6014], ["N", 0.8323, 0.4988, 0.5992], ["N", 0.0022, 0.8315, 0.5997], ["N", 0.0016, 0.3322, 0.5988], ["Ga", 0.1676, 0.6675, 0.557], ["Ga", 0.3326, 0.9989, 0.5579], ["Ga", 0.167, 0.167, 0.5581], ["Ga", 0.3339, 0.501, 0.5576], ["Ga", 0.4999, 0.8336, 0.5579], ["Ga", 0.4997, 0.333, 0.5575], ["Ga", 0.6661, 0.6664, 0.5574], ["Ga", 0.8339, 0.9998, 0.5572], ["Ga", 0.6683, 0.1671, 0.5579], ["Ga", 0.8328, 0.4997, 0.5569], ["Ga", 0.0008, 0.8333, 0.5574], ["Ga", 0.0001, 0.3326, 0.5569], ["N", 0.0, 0.5, 0.5434], ["N", 0.1667, 0.8333, 0.5434], ["N", 0.0, 0.0, 0.5434], ["N", 0.1667, 0.3333, 0.5434], ["N", 0.3333, 0.6667, 0.5434], ["N", 0.3333, 0.1667, 0.5434], ["N", 0.5, 0.5, 0.5434], ["N", 0.6667, 0.8333, 0.5434], ["N", 0.5, 0.0, 0.5434], ["N", 0.6667, 0.3333, 0.5434], ["N", 0.8333, 0.6667, 0.5434], ["N", 0.8333, 0.1667, 0.5434], ["Ga", 0.0, 0.5, 0.5005], ["Ga", 0.1667, 0.8333, 0.5005], ["Ga", 0.0, 0.0, 0.5005], ["Ga", 0.1667, 0.3333, 0.5005], ["Ga", 0.3333, 0.6667, 0.5005], ["Ga", 0.3333, 0.1667, 0.5005], ["Ga", 0.5, 0.5, 0.5005], ["Ga", 0.6667, 0.8333, 0.5005], ["Ga", 0.5, 0.0, 0.5005], ["Ga", 0.6667, 0.3333, 0.5005], ["Ga", 0.8333, 0.6667, 0.5005], ["Ga", 0.8333, 0.1667, 0.5005], ["N", 0.1667, 0.6667, 0.4865], ["N", 0.3333, 1.0, 0.4865], ["N", 0.1667, 0.1667, 0.4865], ["N", 0.3333, 0.5, 0.4865], ["N", 0.5, 0.8333, 0.4865], ["N", 0.5, 0.3333, 0.4865], ["N", 0.6667, 0.6667, 0.4865], ["N", 0.8333, 1.0, 0.4865], ["N", 0.6667, 0.1667, 0.4865], ["N", 0.8333, 0.5, 0.4865], ["N", 0.0, 0.8333, 0.4865], ["N", 1.0, 0.3333, 0.4865], ["Ga", 0.1667, 0.6667, 0.4437], ["Ga", 0.3333, 1.0, 0.4437], ["Ga", 0.1667, 0.1667, 0.4437], ["Ga", 0.3333, 0.5, 0.4437], ["Ga", 0.5, 0.8333, 0.4437], ["Ga", 0.5, 0.3333, 0.4437], ["Ga", 0.6667, 0.6667, 0.4437], ["Ga", 0.8333, 1.0, 0.4437], ["Ga", 0.6667, 0.1667, 0.4437], ["Ga", 0.8333, 0.5, 0.4437], ["Ga", 0.0, 0.8333, 0.4437], ["Ga", 1.0, 0.3333, 0.4437], ["N", 0.0, 0.5, 0.4297], ["N", 0.1667, 0.8333, 0.4297], ["N", 0.0, 0.0, 0.4297], ["N", 0.1667, 0.3333, 0.4297], ["N", 0.3333, 0.6667, 0.4297], ["N", 0.3333, 0.1667, 0.4297], ["N", 0.5, 0.5, 0.4297], ["N", 0.6667, 0.8333, 0.4297], ["N", 0.5, 0.0, 0.4297], ["N", 0.6667, 0.3333, 0.4297], ["N", 0.8333, 0.6667, 0.4297], ["N", 0.8333, 0.1667, 0.4297], ["Ga", 0.0, 0.5, 0.3868], ["Ga", 0.1667, 0.8333, 0.3868], ["Ga", 0.0, 0.0, 0.3868], ["Ga", 0.1667, 0.3333, 0.3868], ["Ga", 0.3333, 0.6667, 0.3868], ["Ga", 0.3333, 0.1667, 0.3868], ["Ga", 0.5, 0.5, 0.3868], ["Ga", 0.6667, 0.8333, 0.3868], ["Ga", 0.5, 0.0, 0.3868], ["Ga", 0.6667, 0.3333, 0.3868], ["Ga", 0.8333, 0.6667, 0.3868], ["Ga", 0.8333, 0.1667, 0.3868], ["N", 0.1667, 0.6667, 0.3728], ["N", 0.3333, 1.0, 0.3728], ["N", 0.1667, 0.1667, 0.3728], ["N", 0.3333, 0.5, 0.3728], ["N", 0.5, 0.8333, 0.3728], ["N", 0.5, 0.3333, 0.3728], ["N", 0.6667, 0.6667, 0.3728], ["N", 0.8333, 1.0, 0.3728], ["N", 0.6667, 0.1667, 0.3728], ["N", 0.8333, 0.5, 0.3728], ["N", 0.0, 0.8333, 0.3728], ["N", 1.0, 0.3333, 0.3728], ["H", 0.3333, 1.0, 0.3505], ["H", 0.1667, 0.1667, 0.3505], ["H", 0.3333, 0.5, 0.3505], ["H", 0.5, 0.8333, 0.3505], ["H", 0.6667, 0.6667, 0.3505], ["H", 0.6667, 0.1667, 0.3505], ["H", 0.8333, 0.5, 0.3505], ["H", 0.0, 0.8333, 0.3505], ["H", 1.0, 0.3333, 0.3505], ["Ga", 0.0013, 0.5014, 0.0006], ["Ga", 0.1616, 0.8344, 0.998], ["Ga", 0.0007, 0.0039, 0.9981], ["Ga", 0.1665, 0.3351, 0.0006], ["Ga", 0.3316, 0.6665, 0.0026], ["Ga", 0.3295, 0.1684, 0.9989], ["Ga", 0.5001, 0.5033, 0.0014], ["Ga", 0.6664, 0.8334, 0.0001], ["Ga", 0.5013, 0.9996, 0.001], ["Ga", 0.6584, 0.3299, 0.0009], ["Ga", 0.8307, 0.6626, 0.9998], ["Ga", 0.8334, 0.1692, 0.0013], ["N", 0.1649, 0.6707, 0.0141], ["N", 0.331, 0.0003, 0.0123], ["N", 0.1641, 0.1674, 0.0142], ["N", 0.3327, 0.5001, 0.015], ["N", 0.5001, 0.8327, 0.0151], ["N", 0.4958, 0.3342, 0.0146], ["N", 0.6681, 0.6678, 0.0145], ["N", 0.8336, 0.0012, 0.0132], ["N", 0.6658, 0.168, 0.015], ["N", 0.8308, 0.4961, 0.0136], ["N", 0.9962, 0.8339, 0.0129], ["N", 0.0011, 0.3361, 0.0148], ["Ga", 0.1662, 0.6678, 0.0568], ["Ga", 0.3326, 0.9999, 0.0559], ["Ga", 0.1662, 0.1666, 0.0565], ["Ga", 0.3332, 0.4995, 0.0573], ["Ga", 0.5006, 0.8335, 0.0573], ["Ga", 0.4991, 0.3331, 0.0569], ["Ga", 0.6672, 0.667, 0.0569], ["Ga", 0.8339, 1.0, 0.0563], ["Ga", 0.6667, 0.167, 0.0572], ["Ga", 0.8329, 0.4994, 0.0566], ["Ga", 0.9996, 0.8338, 0.056], ["Ga", 0.0005, 0.3339, 0.0571], ["N", 0.0, 0.5, 0.0709], ["N", 0.1667, 0.8333, 0.0709], ["N", 0.0, 0.0, 0.0709], ["N", 0.1667, 0.3333, 0.0709], ["N", 0.3333, 0.6667, 0.0709], ["N", 0.3333, 0.1667, 0.0709], ["N", 0.5, 0.5, 0.0709], ["N", 0.6667, 0.8333, 0.0709], ["N", 0.5, 0.0, 0.0709], ["N", 0.6667, 0.3333, 0.0709], ["N", 0.8333, 0.6667, 0.0709], ["N", 0.8333, 0.1667, 0.0709], ["Ga", 0.0, 0.5, 0.1137], ["Ga", 0.1667, 0.8333, 0.1137], ["Ga", 0.0, 0.0, 0.1137], ["Ga", 0.1667, 0.3333, 0.1137], ["Ga", 0.3333, 0.6667, 0.1137], ["Ga", 0.3333, 0.1667, 0.1137], ["Ga", 0.5, 0.5, 0.1137], ["Ga", 0.6667, 0.8333, 0.1137], ["Ga", 0.5, 0.0, 0.1137], ["Ga", 0.6667, 0.3333, 0.1137], ["Ga", 0.8333, 0.6667, 0.1137], ["Ga", 0.8333, 0.1667, 0.1137], ["N", 0.1667, 0.6667, 0.1277], ["N", 0.3333, 1.0, 0.1277], ["N", 0.1667, 0.1667, 0.1277], ["N", 0.3333, 0.5, 0.1277], ["N", 0.5, 0.8333, 0.1277], ["N", 0.5, 0.3333, 0.1277], ["N", 0.6667, 0.6667, 0.1277], ["N", 0.8333, 1.0, 0.1277], ["N", 0.6667, 0.1667, 0.1277], ["N", 0.8333, 0.5, 0.1277], ["N", 0.0, 0.8333, 0.1277], ["N", 1.0, 0.3333, 0.1277], ["Ga", 0.1667, 0.6667, 0.1706], ["Ga", 0.3333, 1.0, 0.1706], ["Ga", 0.1667, 0.1667, 0.1706], ["Ga", 0.3333, 0.5, 0.1706], ["Ga", 0.5, 0.8333, 0.1706], ["Ga", 0.5, 0.3333, 0.1706], ["Ga", 0.6667, 0.6667, 0.1706], ["Ga", 0.8333, 1.0, 0.1706], ["Ga", 0.6667, 0.1667, 0.1706], ["Ga", 0.8333, 0.5, 0.1706], ["Ga", 0.0, 0.8333, 0.1706], ["Ga", 1.0, 0.3333, 0.1706], ["N", 0.0, 0.5, 0.1846], ["N", 0.1667, 0.8333, 0.1846], ["N", 0.0, 0.0, 0.1846], ["N", 0.1667, 0.3333, 0.1846], ["N", 0.3333, 0.6667, 0.1846], ["N", 0.3333, 0.1667, 0.1846], ["N", 0.5, 0.5, 0.1846], ["N", 0.6667, 0.8333, 0.1846], ["N", 0.5, 0.0, 0.1846], ["N", 0.6667, 0.3333, 0.1846], ["N", 0.8333, 0.6667, 0.1846], ["N", 0.8333, 0.1667, 0.1846], ["Ga", 0.0, 0.5, 0.2274], ["Ga", 0.1667, 0.8333, 0.2274], ["Ga", 0.0, 0.0, 0.2274], ["Ga", 0.1667, 0.3333, 0.2274], ["Ga", 0.3333, 0.6667, 0.2274], ["Ga", 0.3333, 0.1667, 0.2274], ["Ga", 0.5, 0.5, 0.2274], ["Ga", 0.6667, 0.8333, 0.2274], ["Ga", 0.5, 0.0, 0.2274], ["Ga", 0.6667, 0.3333, 0.2274], ["Ga", 0.8333, 0.6667, 0.2274], ["Ga", 0.8333, 0.1667, 0.2274], ["N", 0.1667, 0.6667, 0.2414], ["N", 0.3333, 1.0, 0.2414], ["N", 0.1667, 0.1667, 0.2414], ["N", 0.3333, 0.5, 0.2414], ["N", 0.5, 0.8333, 0.2414], ["N", 0.5, 0.3333, 0.2414], ["N", 0.6667, 0.6667, 0.2414], ["N", 0.8333, 1.0, 0.2414], ["N", 0.6667, 0.1667, 0.2414], ["N", 0.8333, 0.5, 0.2414], ["N", 0.0, 0.8333, 0.2414], ["N", 1.0, 0.3333, 0.2414], ["H", 0.3333, 1.0, 0.2638], ["H", 0.1667, 0.1667, 0.2638], ["H", 0.3333, 0.5, 0.2638], ["H", 0.5, 0.8333, 0.2638], ["H", 0.6667, 0.6667, 0.2638], ["H", 0.6667, 0.1667, 0.2638], ["H", 0.8333, 0.5, 0.2638], ["H", 0.0, 0.8333, 0.2638], ["H", 1.0, 0.3333, 0.2638], ["O", 0.436, 0.2223, 0.8099], ["O", 0.5331, 0.8625, 0.7063], ["O", 0.242, 0.0549, 0.7616], ["O", 0.8872, 0.7768, 0.8088], ["O", 0.8401, 0.1973, 0.9616], ["O", 0.6914, 0.1894, 0.7072], ["Ga", 0.8427, 0.9614, 0.6747], ["O", 0.0144, 0.5129, 0.9594], ["O", 0.0111, 0.6547, 0.9116], ["O", 0.8185, 0.6569, 0.6529], ["Ga", 0.8375, 0.7779, 0.8739], ["O", 0.9791, 0.4495, 0.8696], ["O", 0.428, 0.1755, 0.7067], ["O", 0.4976, 0.4869, 0.6557], ["Ga", 0.3264, 0.8612, 0.8359], ["Ga", 0.334, 0.4288, 0.6789], ["Ga", 0.3878, 0.6996, 0.7242], ["O", 0.8369, 0.79, 0.9146], ["Ga", 0.0199, 0.8758, 0.9337], ["O", 0.8576, 0.8193, 0.7004], ["O", 0.6141, 0.2971, 0.9607], ["O", 0.542, 0.9987, 0.9622], ["Ga", 0.128, 0.4104, 0.8814], ["O", 0.0096, 0.4999, 0.6502], ["O", 0.2175, 0.7267, 0.8635], ["Ga", 0.3254, 0.5987, 0.7929], ["O", 0.8674, 0.9522, 0.8589], ["Ga", 0.8621, 0.5263, 0.9354], ["O", 0.0503, 0.2588, 0.9099], ["O", 0.6271, 0.0611, 0.911], ["O", 0.2167, 0.9064, 0.811], ["O", 0.9582, 0.1013, 0.8053], ["Ga", 0.4942, 0.8256, 0.9429], ["O", 0.4724, 0.3635, 0.7556], ["O", 0.9728, 0.641, 0.6981], ["O", 0.3377, 0.3541, 0.9179], ["O", 0.6442, 0.7218, 0.8609], ["Nb", 0.6808, 0.4632, 0.748], ["O", 0.1623, 0.3488, 0.9601], ["O", 0.9856, 0.6135, 0.821], ["O", 0.6504, 0.8111, 0.96], ["Ga", 0.3356, 0.5102, 0.9366], ["Ga", 0.8759, 0.3244, 0.7274], ["O", 0.7511, 0.6484, 0.7557], ["O", 0.0231, 0.4054, 0.7008], ["Ga", 0.4789, 0.3374, 0.9406], ["O", 0.1432, 0.0271, 0.9088], ["O", 0.3689, 0.5466, 0.7078], ["Ga", 0.5043, 0.8497, 0.6672], ["O", 0.2011, 0.2465, 0.6939], ["Ga", 0.4247, 0.3752, 0.7943], ["O", 0.4934, 0.6761, 0.9173], ["O", 0.4387, 0.7194, 0.7626], ["O", 0.5219, 0.2252, 0.9009], ["O", 0.9914, 0.9603, 0.6542], ["Ga", 0.218, 0.8812, 0.7351], ["Ga", 0.5392, 0.8864, 0.7869], ["O", 0.7339, 0.1063, 0.8572], ["O", 0.66, 0.3423, 0.6548], ["O", 0.8098, 0.6343, 0.9595], ["O", 0.668, 0.4486, 0.7989], ["Ga", 0.0188, 0.1098, 0.8439], ["Ga", 0.0765, 0.2805, 0.7858], ["Ga", 0.5783, 0.0253, 0.7273], ["Ga", 0.0242, 0.6388, 0.8674], ["Ga", 0.4761, 0.5707, 0.8498], ["Ga", 0.0367, 0.2606, 0.6806], ["O", 0.336, 0.7017, 0.6552], ["O", 0.2293, 0.2563, 0.7931], ["Ga", 0.988, 0.8048, 0.6753], ["O", 0.6705, 0.8576, 0.6543], ["O", 0.3315, 0.6655, 0.9623], ["O", 0.4805, 0.4098, 0.8588], ["O", 0.1842, 0.3864, 0.6532], ["O", 0.3476, 0.8175, 0.9182], ["Ga", 0.051, 0.7676, 0.797], ["O", 0.0474, 0.2841, 0.8491], ["O", 0.6746, 0.9993, 0.757], ["O", 0.6481, 0.4952, 0.9159], ["O", 0.5021, 0.5088, 0.9603], ["O", 0.9015, 0.1498, 0.6522], ["Ga", 0.4184, 0.1673, 0.7476], ["Ga", 0.8435, 0.9097, 0.7975], ["Ga", 0.8787, 0.2912, 0.8468], ["O", 0.8417, 0.4485, 0.7456], ["O", 0.363, 0.01, 0.8634], ["O", 0.4101, 0.9776, 0.7441], ["Ga", 0.1711, 0.6845, 0.9358], ["O", 0.3821, 0.766, 0.8119], ["Ga", 0.6653, 0.6729, 0.9367], ["O", 0.6732, 0.8758, 0.8103], ["O", 0.6473, 0.2736, 0.8532], ["O", 0.026, 0.0193, 0.9577], ["O", 0.3554, 0.1524, 0.6543], ["Ga", 0.2452, 0.0914, 0.8028], ["O", 0.5338, 0.0378, 0.8082], ["O", 0.9478, 0.242, 0.7541], ["O", 0.3161, 0.5479, 0.866], ["O", 0.1504, 0.4668, 0.7873], ["O", 0.6509, 0.4675, 0.7082], ["O", 0.0485, 0.7764, 0.7561], ["Ga", 0.8552, 0.0584, 0.743], ["Nb", 0.1016, 0.6102, 0.6821], ["Ga", 0.5505, 0.1835, 0.6773], ["O", 0.5217, 0.0213, 0.6557], ["Ga", 0.1689, 0.1919, 0.9333], ["O", 0.6059, 0.2347, 0.7624], ["Ga", 0.3546, 0.7125, 0.8868], ["O", 0.4463, 0.5397, 0.8094], ["O", 0.1295, 0.8139, 0.9573], ["Ga", 0.2522, 0.1134, 0.6882], ["Nb", 0.6239, 0.2315, 0.8035], ["O", 0.3212, 0.1929, 0.9594], ["O", 0.1456, 0.9365, 0.7035], ["O", 0.8976, 0.9346, 0.7587], ["O", 0.0213, 0.8115, 0.8663], ["Ga", 0.68, 0.9085, 0.8511], ["Ga", 0.6691, 0.5076, 0.6701], ["Nb", 0.5618, 0.0883, 0.8768], ["Ga", 0.184, 0.9843, 0.8726], ["O", 0.1953, 0.5372, 0.9147], ["Ga", 0.8059, 0.5845, 0.8204], ["O", 0.7826, 0.5712, 0.8617], ["O", 0.5043, 0.8813, 0.8652], ["Nb", 0.6129, 0.3977, 0.879], ["O", 0.1268, 0.7823, 0.6548], ["O", 0.8211, 0.3508, 0.9221], ["O", 0.8979, 0.0924, 0.7043], ["O", 0.2351, 0.7246, 0.7156], ["Ga", 0.9888, 0.3378, 0.939], ["O", 0.8128, 0.2945, 0.8101], ["Ga", 0.9031, 0.7942, 0.7376], ["Ga", 0.6779, 0.1815, 0.9432], ["O", 0.1719, 0.0898, 0.8423]]}, "definitions": "The barrier for holes is the channel's valence edge less the insulator's, and that for electrons is the insulator's conduction edge less the channel's. By our own rule, the glass's valence edge passes over one filled level for every 20 anions, which in oxides usually puts it 0.2 to 0.7 eV under the highest, and with nitrogen can put it further. Its conduction edge passes over up to as many empty levels that are spread over fewer than ten atoms.", "run_times": ["r²SCAN and HSE06 on the channel's crystal (4 atoms): 11 s on 16 vCPUs (Intel Xeon).", "melt, quench and vibrations of the glass with PET-MAD, 6 runs (120 atoms): 2,551 to 3,313 s each on 4 vCPUs (AMD EPYC).", "r²SCAN relaxation of the glass in the DFT code, 6 runs (120 atoms): 232 to 789 s each on 16 vCPUs (AMD EPYC, Intel Xeon).", "levels of the glass in the DFT code, once with HSE06 and twice with dielectric-dependent PBE0, 6 runs (120 atoms): 422 to 808 s each on 16 vCPUs (AMD EPYC, Intel Xeon).", "melt and quench of the insulator on the channel with PET-MAD, 10 runs (302 atoms): 739 to 1,854 s each on 16 vCPUs (AMD EPYC, Intel Xeon).", "r²SCAN relaxation of the stack in the DFT code, 10 runs (392 atoms): 300 to 1,055 s each on 16 vCPUs (AMD EPYC, Intel Xeon)."]}